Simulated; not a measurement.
{"formula": "LiCuCrF6", "space_group": "C2/c", "property": "magnetic ground state among collinear orders", "method": {"name": "r²SCAN+U (U = 1 eV on Cr)", "program": "dft", "known_error": "On oxides and halides with a U in our tests, it told rightly whether a magnet has a net moment or is an antiferromagnet in 158 of 184, missed measured ordered moments by 0.3 μB on average, and gave an order to 10 of 11 that really have none. Its competing phases and elements may have used any of our builds. Put on one zero, their energies agreed within 0.13 meV per atom in nine of ten, but about one magnetic run in fifty ended in another state."}, "notes": ["The moments are spins alone, and a site's is that within a sphere whose radius is about 0.4 of its atom's shortest bond.", "A label such as F1 counts that element's sites, in the structure's order."], "caution": "Some of these results are doubtful; see the notes after them.", "values": {"magnetic_order": "ferrimagnetic", "kind_of_order_is_decided_in_this_method": false, "net_moment_μB_per_formula_unit": 2.0, "magnetisation_T": 0.25, "site_moments_μB": {"Cu": -0.78, "Cr": 2.35, "F1": -0.04}, "list_of_orders_from_another_structure_or_filling": [{"order": "spins opposed in 2/3 of the Cr–Cu pairs at 3.61 Å and 2/3 of the Cr–Cr pairs at 5.25 Å", "energy_meV_per_magnetic_atom": -76}, {"order": "spins opposed in half of the Cr–Cu pairs at 3.61 Å and 2/3 of the Cr–Cr pairs at 5.25 Å", "energy_meV_per_magnetic_atom": -74}, {"order": "spins opposed in 1/3 of the Cr–Cu pairs at 3.61 Å and 2/3 of the Cr–Cr pairs at 5.25 Å", "energy_meV_per_magnetic_atom": -71}, {"order": "the ground state's order (spins opposed in all of the Cr–Cu pairs at 3.61 Å and none of the Cr–Cr pairs at 5.25 Å)", "energy_meV_per_magnetic_atom": -37}, {"order": "parallel spins", "energy_meV_per_magnetic_atom": 0}]}, "structure": {"cell": {"a": 4.851, "b": 8.791, "c": 8.88, "beta": 91.27}, "sites": [["Li", "4e", 0, 0.3223, 0.25], ["Cu", "4a", 0, 0, 0], ["Cr", "4e", 0, 0.6539, 0.25], ["F", "8f", 0.1732, 0.4951, 0.3698], ["F", "8f", 0.1739, 0.1925, 0.8638], ["F", "8f", 0.1793, 0.1523, 0.3737]], "relaxed_in": "r²SCAN+U (U = 1 eV on Cr)", "starting_structure": "a calculated one from the Alexandria database"}, "ground_state": {"method": "r²SCAN+U", "program": "dft", "energy_above_hull_meV_per_atom": 15}, "notes_on_the_results": {"notes": ["By their coarse meshes of k-points, the list's energies can be several meV off.", "The crystal's relaxation began in space group P-31c with 18 atoms in the primitive cell, and didn't keep that symmetry.", "The magnetic order is undecided, since the lowest states are too close to rank with confidence. One of them has opposed spins and no net moment, and the values are for another. Spins are opposed in all of the Cr–Cu pairs at 3.52 Å and in all at 3.59 Å.", "This is the lowest state found from 14 collinear starts. The list's distances and energies, per Cu or Cr atom, are from rougher runs with fewer k-points, on the structure to which parallel spins first relaxed. With the two compared states relaxed and with the full k-points, this state lies 22 meV per Cu or Cr atom below parallel spins. The order that is lowest in the list ends 0.8 meV per Cu or Cr atom above this one. The gap depends on the order: in r²SCAN+U and on the same k-points, another state, with opposed spins and no net moment, has a gap that is 0.18 eV wider. The list leaves out further states, from −52 up. In the list, the states at −37 and 0 are metals.", "Parallel spins gain 134 meV per Cu or Cr atom on leaving the crystal's symmetry, under which the electrons share a degenerate level's orbitals equally. That comes from filling some of those orbitals rather than others, together with the distortion, and mostly from the filling if the atoms hardly move. The comparison of the orders allows for it.", "The list is from before parallel spins gained 134 meV per Cu or Cr atom, so its differences hold much of that gain, and aren't couplings of the spins.", "The crystal has moments on Cu, which has no U, and in our tests on such compounds the gap in r²SCAN+U was typically a third of HSE06's."]}}